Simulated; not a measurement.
{"formula": "Sc2RhPt", "space_group": "P4/mmm", "property": "plasma frequency and Fermi velocity", "method": {"name": "r²SCAN", "program": "The DFT code and BoltzTraP2 26.3.1", "known_error": "In our tests on 28 metals, its plasma frequencies missed the measured ones by 13% in the median and were mostly too high, most of all in the magnets Fe and FeSn, at 1.7 and 2.6 times the measured."}, "notes": ["BoltzTraP2 interpolated the bands from 256 irreducible k-points. The sums over the Fermi surface are at 300 K, without spin–orbit coupling. The plasma frequency is Drude's, unscreened. All electrons are taken to have one mean free path λ, which isn't calculated. Correlations that make electrons heavier are left out."], "caution": "The crystal's structure or ground state is in some doubt; see the notes after the results.", "structure": {"cell": {"a": 3.234, "c": 6.556}, "sites": [["Sc", "2g", 0, 0, 0.2464], ["Rh", "1c", 0.5, 0.5, 0], ["Pt", "1d", 0.5, 0.5, 0.5]], "relaxed_in": "r²SCAN", "starting_structure": "a calculated one from the Alexandria database"}, "values": {"plasma_frequency_eV": 5.97, "rms_fermi_velocity_1e5_m_per_s": 6.91, "resistivity_times_mean_free_path_1e-16_ohm_m2": 10.3, "lowest_plasma_frequency_eV": 5.44, "highest_plasma_frequency_eV": 6.91, "resistivity_times_mean_free_path_along_best_axis_1e-16_ohm_m2": 8.11, "resistivity_times_mean_free_path_along_worst_axis_1e-16_ohm_m2": 11.9}, "ground_state": {"method": "r²SCAN", "program": "dft", "energy_above_hull_meV_per_atom": 15, "magnetic_order": "none"}, "notes_on_the_results": {"notes": ["The plasma frequency is 5.44 eV in the ab plane and 6.91 along c, with a root mean square of 5.97. On their own k-mesh, these sums have 0.49 states per eV and atom at the Fermi level.", "The resistivity times λ is 11.9 × 10⁻¹⁶ Ω m² in the ab plane and 8.11 along c, with a harmonic mean of 10.3.", "The remaining notes are on the crystal's structure and ground state.", "Learned potentials relaxed some other structures of this formula and put them higher, and DFT didn't calculate them, so one may still be lower."]}, "run_times": {"this_property": ["r²SCAN single point with band energies, 3 runs (4 atoms, 648 k-points): from 13 s (bands at 108 k-points) to 15 s (bands at 320 k-points) on 4 vCPUs (AMD EPYC), summing to 41 s.", "BoltzTraP2, band interpolation and Boltzmann transport, 2 runs (4 atoms): 11 s (4 bands, 108 irreducible k-points) and 13 s (5 bands, 256 irreducible k-points) on 4 vCPUs (Intel Xeon).", "Together these used 4.3 vCPU-minutes."]}}